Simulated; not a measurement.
{"formula": "TiVSn", "space_group": "I4/mmm", "property": "altermagnetism and spin splitting", "method": {"name": "r²SCAN", "program": "dft", "known_error": "Its classing of a given order agreed with a second analysis for all 137 antiferromagnets in our tests, so it is as sure as the calculated order and structure."}, "notes": ["In the calculated order, spins are opposed in all of the V–V pairs at 2.73 Å and in none at 3.86 Å. The real crystal's pattern can be another.", "The values leave out spin–orbit coupling.", "The remaining notes are on the crystal's structure and ground state.", "r²SCAN's large moments on V made several metals' volumes over 5% too large in our tests."], "caution": "The crystal's structure or ground state is in some doubt; see the notes after the results.", "values": {"is_altermagnet": false, "largest_spin_moment_within_a_sphere_μB": 1.54, "best_other_order_less_best_altermagnet_meV_per_magnetic_atom": -0.2}, "structure": {"cell": {"a": 3.86, "c": 14.596}, "sites": [["Ti", "4e", 0, 0, 0.1694], ["V", "4c", 0, 0.5, 0], ["Sn", "4e", 0, 0, 0.361]], "relaxed_in": "r²SCAN", "starting_structure": "a calculated one from the Alexandria database"}, "ground_state": {"method": "r²SCAN", "program": "dft", "energy_above_hull_meV_per_atom": 110, "magnetic_order": "antiferromagnetic"}, "notes_on_the_results": {"notes": ["It isn't an altermagnet, since a translation takes one spin's atoms to the other's, which makes the two spins' bands the same at every k-point. Of the orders that were searched, the best altermagnet lies within 4 meV per V of it, which is too close to rank. The two oppose about the same shares of the near pairs of spins, so a list of orders by those shares may show them as one.", "The remaining notes are on the crystal's structure and ground state.", "Only some starts reach its moments, and DFT often gives such a metal moments that the real one lacks, so this one's may not be real."]}}